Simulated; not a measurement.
{"formula": "Cs2CeScSe4", "space_group": "P-3m1", "property": "relaxed structure and formation energy", "method": {"name": "r²SCAN+rVV10", "program": "dft"}, "notes": ["A learned potential took the relaxation's first steps, and DFT finished it. No distortion of lower symmetry was looked for, except any that an order of spins or orbitals brings, so the crystal may be unstable against one.", "The hull is built from a list of measured and predicted phases of these elements, in the same method. Most of those were relaxed by a learned potential and then loosely by DFT, which in a few left the potential's cell as it was.", "In our tests the cohesive energies of 22 transition metals missed by 0.4 eV per atom on average, and a compound carries its elements' errors in proportion.", "A label such as Se1 counts that element's sites, in the structure's order.", "The formation energy is relative to bcc Cs, fcc Ce, hcp Sc (ferromagnetic in r²SCAN+rVV10, unlike the real metal; the moments lower that metal by about 40 meV per Sc atom) and trigonal Se.", "Our list of phases has no other structure of this formula, so none was compared.", "r²SCAN leaves the 4f electron of trivalent Ce at the Fermi level, which can make an insulator a metal. A partly filled 4f shell has several states in r²SCAN, and a calculation can end in one that is up to 0.1 eV per atom above the lowest.", "Beside the open 4f shell of trivalent Ce, Eu or Yb, the gap in r²SCAN+rVV10 usually opens at the 4f levels, and was 4 to 8 times too narrow in our tests on five oxides.", "r²SCAN+rVV10 can choose the wrong magnetic order, or give one to a crystal that really has none.", "The moment on Ce is the spin alone, without the orbital moment, which opposes the spin and is usually larger."], "caution": "Some of these results are doubtful; see the notes after them.", "values": {"formation_energy_eV_per_atom": -1.914, "energy_above_hull_meV_per_atom": 31, "cohesive_energy_eV_per_atom": 4.53, "band_gap_eV": 0.46, "gap_is_direct": false, "least_direct_gap_eV": 0.48, "density_g_per_cm3": 5.02, "volume_Å3_per_atom": 31.72, "magnetic_order": "ferromagnetic", "kind_of_order_is_decided_in_this_method": false, "net_moment_μB_per_formula_unit": 1.0, "dimensions_of_bonding": 3, "is_polar": false, "nearest_neighbours_Å": {"Sc–Se": 2.8, "Ce–Se": 2.96, "Cs–Se": 3.55}, "neighbours": {"Cs": "6 Se (3 at 3.55 and 3 at 3.56 Å) [distorted CsSe₆ trigonal prism]", "Ce": "6 Se at 2.96 Å [CeSe₆ octahedron]", "Sc": "6 Se at 2.80 Å [ScSe₆ octahedron, angles 83 to 97°]", "Se1": "3 Sc at 2.80 Å and 3 Cs at 3.56 Å", "Se2": "3 Ce at 2.96 Å and 3 Cs at 3.55 Å"}, "lowest_mixture_of_other_formulas": [{"formula": "CsCeSe2", "space_group": "R-3m", "share_of_atoms": 0.5, "formation_energy_eV_per_atom": -2.023, "structure_is_by_analogy": true}, {"formula": "CsScSe2", "space_group": "P6_3/mmc", "share_of_atoms": 0.5, "formation_energy_eV_per_atom": -1.867, "structure_is_from": "Alexandria"}], "energy_above_that_mixture_meV_per_atom": 31}, "structure": {"cell": {"a": 4.206, "c": 16.564}, "sites": [["Cs", "2d", "1/3", "2/3", 0.2586], ["Ce", "1a", 0, 0, 0], ["Sc", "1b", 0, 0, 0.5], ["Se", "2d", "1/3", "2/3", 0.5842], ["Se", "2d", "1/3", "2/3", 0.8981]], "relaxed_in": "r²SCAN+rVV10", "before_relaxation": {"source": "a calculated one from the Open Quantum Materials Database", "space_group": "P-3m1", "cell": {"a": 4.267, "c": 16.613}, "sites": [["Cs", "2d", "1/3", "2/3", 0.2584], ["Ce", "1a", 0, 0, 0], ["Sc", "1b", 0, 0, 0.5], ["Se", "2d", "1/3", "2/3", 0.5833], ["Se", "2d", "1/3", "2/3", 0.8972]]}}, "notes_on_the_results": {"notes": ["Through its 6 Se, Ce shares edges with 6 Ce. Through its 6 Se, Sc shares edges with 6 Sc. That count leaves out Cs.", "The magnetic order is undecided, since the lowest states are too close to rank with confidence.", "The magnetic order is in doubt, since the runs that ranked the orders may have filled the orbitals differently.", "The band gap is indirect, from K to M. Both edges of the gap belong to the majority spin. The least direct gap within one spin lies at M."], "on_the_method": {"known_error": "On compounds with a large volume per atom in our tests, it missed measured formation enthalpies by 0.06 eV per atom and volumes by 1.7% on average. Its competing phases and elements may have used any of our builds. Put on one zero, their energies agreed within 0.13 meV per atom in nine of ten, but about one magnetic run in fifty ended in another state."}}, "run_times": {"relaxation_and_ground_state": ["The learned potential PET-MAD, first guess at the structure, which DFT may not use (8 atoms): 12 s on 4 vCPUs (Intel Xeon).", "r²SCAN+rVV10 single point, 4 runs (spin-polarised): from 35 s (8 atoms, 36 k-points) to 64 s (8 atoms, 72 k-points, light settings) on 4 vCPUs, summing to 3.0 min.", "r²SCAN+rVV10 single point, 8 runs (spin-polarised): from 38 s (8 atoms, 288 k-points) to 3.3 min (16 atoms, 144 k-points) on 16 vCPUs (Intel Xeon), summing to 12 min.", "r²SCAN+rVV10 relaxation (8 atoms, 225 k-points, spin-polarised, 5 steps): 2.0 min on 16 vCPUs (Intel Xeon).", "r²SCAN+rVV10 single point (8 atoms, 72 k-points, light settings): 9 s on 4 vCPUs (Intel Xeon).", "r²SCAN+rVV10 single point with band energies, 4 runs (8 atoms, 225 k-points, spin-polarised): from 74 s (bands at 97 k-points) to 87 s (bands at 36 k-points) on 16 vCPUs (Intel Xeon), summing to 5.2 min.", "Together these used 5.3 vCPU-hours."]}}